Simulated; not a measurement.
{"formula": "Ta3SBr7", "space_group": "Cm", "property": "point defect", "of": {"defect": "Cl on Br's site", "site": ["Br", "4b", 0.1819, 0.2534, 0.2686]}, "method": {"name": "HSE06 supercell at one k-point, with the atoms held where r²SCAN+rVV10 left them after a search in PBEsol, and corrected for its size", "program": "VASP 6.6.1, with our DFT code for the band gap and the permittivities, and pydefect 0.10.1 for the correction"}, "notes": ["VASP then ran HSE06 on one of the defect's structures and on the perfect cell, with the atoms held. Those are the states that were stable in r²SCAN or might become so, and the hybrid hasn't tested any other charge. The valence-band top is the perfect cell's highest level, moved by r²SCAN's step from its k-point to the true top, and the gap of 1.6 eV is HSE06's by our DFT code. These values leave out spin–orbit coupling, which hardly changes the ground state's gap.", "An electron that might trap itself beside it wasn't sought. Only the nearest neighbours are listed, so longer bonds may be left out."], "caution": "The crystal's structure or ground state is in some doubt; see the notes after the results.", "values": {"host_band_gap_eV": 1.58, "stable_charges": [0], "transition_levels": []}, "structure": {"cell": {"a": 12.271, "b": 7.081, "c": 8.775, "beta": 133.88}, "sites": [["Ta", "2a", 0, 0, 0], ["Ta", "4b", 0.2015, 0.2007, 0.0014], ["S", "2a", -0.0016, 0, 0.7253], ["Br", "2a", 0.4367, 0, 0.2709], ["Br", "2a", 0.5209, 0, 0.7766], ["Br", "2a", 0.91, 0, 0.2203], ["Br", "4b", 0.1819, 0.2534, 0.2686], ["Br", "4b", 0.2736, 0.2463, 0.7758]], "relaxed_in": "r²SCAN+rVV10", "starting_structure": "a calculated one from the Materials Project"}, "ground_state": {"method": "r²SCAN+rVV10", "program": "our DFT code", "energy_above_hull_meV_per_atom": 0, "magnetic_order": "none"}, "notes_on_the_results": {"notes": ["Charges from +2 to −2 were calculated, in a supercell of 55 atoms whose images lie 11.3 Å apart. There, at one mean-value k-point, away from Γ, VASP relaxed 17 defect structures with PBEsol, and then, with r²SCAN+rVV10, the best at each charge that the defect held. A relaxation stops, often at its first step in the second functional, once it is predicted to gain under 4 meV more in the first or 8 meV in the second, and that gain is counted. One that runs out of steps may have up to 50 meV left. The size correction (after Kumagai and Oba) uses a static permittivity of 4.7 to 8.7 by axis. Of three sites it is on the one that is lowest at a charge of 0, by 0.00 and 0.11 eV in PBEsol. Its other charges were started only there, and on another site its levels may differ. Of the five sites that Br has, only three were calculated.", "The defect is neutral at every Fermi level, with no level found in the gap. No positive state was found to be stable in the gap. No negative state was found to be stable in the gap.", "Counting from the valence-band top, the study from r²SCAN+rVV10's energies, in the same gap, has no level in the gap.", "At a charge of 0, it has 2 Ta at 2.41 Å, where Br had 2 Ta at 2.54 Å.", "The remaining notes are on the crystal's structure and ground state.", "At its size, the gap in r²SCAN+rVV10 is typically 20 to 40% too narrow, by our tests, and can be under half the real one."], "on_the_method": {"known_error": "This sort of defect wasn't checked systematically, but donors' levels deeper than 0.1 eV were 0.3 eV from measured ones on average, and anion vacancies' 0.5 eV."}}, "run_times": {"this_property": ["Our DFT code, r²SCAN single point, 2 runs (11 atoms): 7 s (32 k-points) and 19 s (162 k-points) on 4 vCPUs (AMD EPYC).", "Our DFT code, r²SCAN single point with band energies (11 atoms, 32 k-points, bands at 77 k-points): 11 s on 16 vCPUs (AMD EPYC).", "Our DFT code, r²SCAN single point with band energies, 2 runs (11 atoms, 32 k-points): 10 s (bands at 15 k-points) and 14 s (bands at 31 k-points) on 4 vCPUs (AMD EPYC).", "Our DFT code, HSE06 single point with band energies (11 atoms, 4×4×4 k-mesh, bands at 3 k-points): 2.9 min on 16 vCPUs (Intel Xeon).", "Our DFT code, r²SCAN single point with band energies (11 atoms, 4×4×4 k-mesh, bands at 4 k-points): 16 s on 4 vCPUs (Intel Xeon).", "Our DFT code, r²SCAN DFPT Γ-point phonons, permittivity and Born charges with their ground state (11 atoms, 100 k-points, further k-points of its own for the field's response): 1.9 min on 16 vCPUs (Intel Xeon).", "pydefect, finite-size charge corrections, 12 runs: 2 to 4 s each on 4 vCPUs, summing to 31 s.", "Its runs, timed or not, include those on the perfect crystal, and the semilocal search for the defect's structures."]}}